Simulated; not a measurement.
{"formula": "Y2O2(SO4)", "space_group": "C2/c", "property": "dielectric response", "method": {"name": "r²SCAN perturbation theory, at 0 K", "program": "dft", "known_error": "In our tests against measurements, in r²SCAN, electronic permittivities of main-group and closed-shell compounds were typically 4% too high (65 crystals), and static ones under 20 were 4% off (85, mostly measured at room temperature)."}, "notes": ["The indices and the reflectance, at normal incidence, hold well below the gap and above the vibrations, and the polarisability is by Clausius and Mossotti's relation. A single permittivity is a mean over directions, and the single index and the reflectance follow from the mean electronic permittivity. The principal indices are listed lowest first, and the birefringence is their spread.", "Tensors have x along a and y in the plane of a and b, and a Born tensor is that of the atom at its site's listed position, with a row for each direction of the field. An element's sites are numbered in the structure's order.", "The listed frequencies are harmonic, at Γ and transverse, with each degenerate set given once. Stability away from Γ wasn't calculated.", "The remaining notes are on the crystal's structure and ground state.", "The gap in r²SCAN is typically 20 to 30% too narrow, by our tests."], "structure": {"cell": {"a": 13.374, "b": 4.154, "c": 8.022, "beta": 108.01}, "sites": [["Y", "8f", 0.1718, 0.0092, 0.0847], ["S", "4e", 0, 0.4443, 0.25], ["O", "8f", 0.0002, 0.2322, 0.3996], ["O", "8f", 0.095, 0.3557, 0.7986], ["O", "8f", 0.2453, 0.4807, 0.623]], "relaxed_in": "r²SCAN", "starting_structure": "a calculated one from the Open Quantum Materials Database"}, "values": {"static_permittivity": 13.3, "electronic_permittivity": 3.51, "ionic_permittivity": 9.74, "refractive_index": 1.87, "principal_refractive_indices": [1.819, 1.897, 1.901], "birefringence": 0.082, "reflectance_below_the_gap": 0.092, "electronic_polarisability_Å3_per_formula_unit": 11.5, "static_permittivity_tensor": [[10.5, 0, -1.6], [0, 15.0, 0], [-1.6, 0, 14.2]], "electronic_permittivity_tensor": [[3.33, 0, -0.08], [0, 3.61, 0], [-0.08, 0, 3.57]], "born_charges_e": [{"site": "Y", "mean": 3.82, "tensor": [[3.46, -0.04, -0.16], [-0.05, 4.03, -0.21], [-0.17, 0, 3.97]]}, {"site": "S", "mean": 3.87, "tensor": [[3.87, 0, 0.01], [0, 3.87, 0], [0.04, 0, 3.86]]}, {"site": "O1", "mean": -1.71, "tensor": [[-1.58, -0.23, 0.13], [-0.23, -1.61, 0.68], [0.13, 0.73, -1.93]]}, {"site": "O2", "mean": -1.66, "tensor": [[-2.01, 0.66, -0.26], [0.61, -1.59, 0.23], [-0.26, 0.24, -1.37]]}, {"site": "O3", "mean": -2.39, "tensor": [[-1.8, -0.1, 0.28], [-0.06, -2.76, -0.1], [0.28, -0.01, -2.6]]}], "infrared_active_frequencies_cm-1": [94, 122, 142, 152, 179, 183, 213, 219, 254, 322, 362, 405, 412, 469, 485, 486, 544, 597, 610, 649, 993, 1048, 1115, 1178], "permittivity_that_each_adds": [1.15, 1.62, 0.7, 0.55, 0.21, 1.25, 0.17, 0.22, 0.0, 1.12, 1.28, 0.27, 0.46, 0.0, 0.0, 0.26, 0.0, 0.05, 0.04, 0.04, 0.01, 0.14, 0.11, 0.11], "other_optical_frequencies_cm-1": [120, 145, 153, 167, 177, 180, 190, 195, 200, 234, 244, 267, 343, 376, 441, 475, 481, 497, 500, 524, 600, 643, 645, 1003, 1116, 1141, 1177], "highest_polar_longitudinal_frequency_cm-1": 1240}, "ground_state": {"method": "r²SCAN", "program": "dft", "energy_above_hull_meV_per_atom": 0, "magnetic_order": "none"}, "notes_on_the_results": {"notes": ["Of the 9.74 that the ions add to the mean permittivity, 1.62 comes from the vibration at 122 cm⁻¹ (kinetic energy 54% Y, 32% O and 15% S), 1.28 from that at 362 cm⁻¹ (89% O and 10% Y) and 1.25 from that at 183 cm⁻¹ (54% O, 31% Y and 15% S). The lowest vibration that adds 0.1 or more is at 94 cm⁻¹ (64% Y and 29% O), and adds 1.15. The polar vibrations' mean frequency, weighted by what each adds and taken over inverse squares, is 161 cm⁻¹.", "The lowest optical vibration's kinetic energy is 64% Y and 29% O, and the highest one's 55% O and 45% S.", "The structure's symmetry forbids piezoelectricity."]}, "run_times": {"this_property": ["r²SCAN DFPT Γ-point phonons, permittivity and Born charges with their ground state (18 atoms, 60 k-points, further k-points of its own for the field's response): 31 s on 16 vCPUs (AMD EPYC)."]}}